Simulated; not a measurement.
{"formula": "HfRuRhIn", "space_group": "F-43m", "property": "relaxed structure and formation energy", "method": {"name": "r²SCAN", "program": "dft", "known_error": "On alloys and other crystals with few anions or none in our tests, it missed measured formation enthalpies by 0.05 eV per atom and volumes by 1.5% on average. Its competing phases and elements may have used any of our builds. Put on one zero, their energies agreed within 0.13 meV per atom in nine of ten, but about one magnetic run in fifty ended in another state."}, "notes": ["A learned potential took the relaxation's first steps, and DFT finished it. No distortion of lower symmetry was looked for, except any that an order of spins or orbitals brings, so the crystal may be unstable against one.", "The values with spin–orbit coupling rest on a further run, with no atom moved. All the others leave it out.", "The hull is built from a list of measured and predicted phases of these elements, in the same method. Most of those were relaxed by a learned potential and then loosely by DFT, which in a few left the potential's cell as it was.", "In our tests the cohesive energies of 22 transition metals missed by 0.4 eV per atom on average, and a compound carries its elements' errors in proportion.", "The states at the Fermi level are averaged over about 0.1 eV.", "Our list of phases has no other structure of this formula, so none was compared."], "structure": {"cell": {"a": 6.417}, "sites": [["Hf", "4a", 0, 0, 0], ["Ru", "4c", 0.25, 0.25, 0.25], ["Rh", "4d", 0.75, 0.75, 0.75], ["In", "4b", 0.5, 0.5, 0.5]], "relaxed_in": "r²SCAN", "before_relaxation": {"source": "a calculated one from the Open Quantum Materials Database", "space_group": "F-43m", "cell": {"a": 6.461}, "sites": [["Hf", "4a", 0, 0, 0], ["Ru", "4c", 0.25, 0.25, 0.25], ["Rh", "4d", 0.75, 0.75, 0.75], ["In", "4b", 0.5, 0.5, 0.5]]}}, "values": {"formation_energy_eV_per_atom": -0.745, "energy_above_hull_meV_per_atom": 0, "cohesive_energy_eV_per_atom": 5.87, "band_gap_eV": 0.0, "states_at_fermi_level_per_eV_per_atom": 0.1, "unenhanced_sommerfeld_coefficient_mJ_per_K2_per_mol_of_atoms": 0.24, "density_g_per_cm3": 12.5, "volume_Å3_per_atom": 16.51, "magnetic_order": "none", "formation_energy_with_spin_orbit_eV_per_atom": -0.75, "band_gap_with_spin_orbit_eV": 0.0, "states_at_fermi_level_with_spin_orbit_per_eV_per_atom": 0.1, "dimensions_of_bonding": 3, "is_polar": false, "nearest_neighbours_Å": {"Hf–Rh": 2.78, "Ru–In": 2.78}, "neighbours": {"Hf": "4 Rh at 2.78 Å, 4 Ru at 2.78 Å and 6 In at 3.21 Å", "Ru": "4 In at 2.78 Å, 4 Hf at 2.78 Å and 6 Rh at 3.21 Å", "Rh": "4 Hf at 2.78 Å, 4 In at 2.78 Å and 6 Ru at 3.21 Å", "In": "4 Ru at 2.78 Å, 4 Rh at 2.78 Å and 6 Hf at 3.21 Å"}, "lowest_mixture_of_other_formulas": [{"formula": "Hf5Ru6In", "space_group": "Immm", "share_of_atoms": 0.48, "formation_energy_eV_per_atom": -0.776, "structure_is_by_analogy": true}, {"formula": "HfRh4In3", "space_group": "I4/mmm", "share_of_atoms": 0.4, "formation_energy_eV_per_atom": -0.703, "structure_is_from": "Alexandria"}, {"formula": "Rh5In6", "space_group": "P-3m1", "share_of_atoms": 0.11, "formation_energy_eV_per_atom": -0.512, "structure_is_from": "our own calculations"}, {"formula": "Ru", "share_of_atoms": 0.01}], "energy_above_that_mixture_meV_per_atom": -35}, "notes_on_the_results": {"notes": ["The formation energy is relative to hcp Hf, hcp Ru, fcc Rh and tetragonal In.", "The relaxed crystal is itself among the listed phases, one from Alexandria.", "No lower state came from starting with parallel spins.", "Its electrons could fill whole bands, but these overlap the next by at least 0.74 eV."]}, "run_times": {"relaxation_and_ground_state": ["The learned potential PET-MAD, first guess at the structure, which DFT may not use (4 atoms): 11 s on 4 vCPUs (AMD EPYC).", "r²SCAN single point, 4 runs (4 atoms): from 3 s (8×8×8 k-mesh, light settings) to 7 s (8×8×8 k-mesh, spin-polarised, light settings) on 4 vCPUs (AMD EPYC), summing to 20 s.", "r²SCAN relaxation, 2 runs (4 atoms): 7 s (8×8×8 k-mesh, 4 steps) and 11 s (15×15×15 k-mesh, 3 steps) on 4 vCPUs (AMD EPYC).", "r²SCAN single point with band energies (4 atoms, 9×9×9 k-mesh, bands at 132 k-points): 6 s on 4 vCPUs (AMD EPYC).", "r²SCAN single point with density of states (4 atoms, 13×13×13 k-mesh): 13 s on 4 vCPUs (AMD EPYC).", "r²SCAN+SOC single point with density of states (4 atoms, 13×13×13 k-mesh): 14 s on 16 vCPUs (AMD EPYC).", "Together these used 8.3 vCPU-minutes."]}}